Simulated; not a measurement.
{"formula": "C14H19ClO", "space_group": "P2_1/m", "property": "Bader charges", "method": {"name": "r²SCAN+rVV10, with Bader's analysis of the density", "program": "our DFT code", "known_error": "In our tests on over 100 crystals, our DFT code's and VASP's mean charges of an element differed by 0.01 e in the median, and by about 0.3 e at most, in perchlorates, where our DFT code's match a calculation with all the electrons."}, "notes": ["Sites are numbered by element in the order of the structure's list, and are given only where an element's atoms differ by 0.05 e or more.", "A Bader charge is not an oxidation state: in a salt it's usually smaller, and in an alloy it also counts how the atoms share the space.", "Our own script averages the atoms' charges, and gives any maximum of the density on a bond between two like atoms of a non-metal or metalloid to those atoms.", "The remaining notes are on the crystal's structure and ground state.", "In a crystal of molecules, the gap in r²SCAN+rVV10 was typically 35 to 45% narrower than by G₀W₀ in our tests."], "values": {"mean_charges_e": {"C": 0.06, "H": 0.03, "O": -1.2, "Cl": -0.34}, "charges_of_unlike_sites_e": {"C1": 1.01, "C2": 0.1, "C3": 0.05, "C4": 0.1, "C5": -0.03, "C6": -0.04, "C7": -0.03, "C8": -0.04, "C9": -0.04, "C10": -0.04, "C11": -0.05, "C12": -0.04, "C13": -0.03, "H1": 0.07, "H2": 0.09, "H3": 0.01, "H4": 0.06, "H5": 0.06, "H6": 0.06, "H7": 0.04, "H8": 0.04, "H9": 0.01, "H10": -0.01, "H11": 0.03, "H12": 0.01}, "mean_basin_volumes_Å3": {"C": 9.3, "H": 6.4, "O": 17.5, "Cl": 30.2}}, "structure": {"cell": {"a": 8.175, "b": 6.857, "c": 11.128, "beta": 100.64}, "sites": [["C", "2e", 0.0208, 0.25, 0.4925], ["C", "2e", 0.024, 0.25, 0.149], ["C", "2e", 0.1014, 0.25, 0.2832], ["C", "2e", 0.5291, 0.25, 0.811], ["C", "2e", 0.6059, 0.25, 0.9469], ["C", "2e", 0.6082, 0.25, 0.6023], ["C", "2e", 0.6597, 0.25, 0.7296], ["C", "2e", 0.7229, 0.25, 0.525], ["C", "2e", 0.8307, 0.25, 0.7764], ["C", "2e", 0.894, 0.25, 0.5723], ["C", "2e", 0.946, 0.25, 0.6992], ["C", "2e", 0.961, 0.25, 0.3558], ["C", "4f", 0.4202, 0.0668, 0.7826], ["H", "2e", 0.0784, 0.25, 0.7363], ["H", "2e", 0.4765, 0.25, 0.5628], ["H", "2e", 0.5068, 0.25, 1.0006], ["H", "2e", 0.6779, 0.25, 0.4272], ["H", "2e", 0.8756, 0.25, 0.8742], ["H", "4f", 0.0512, 0.6201, 0.8771], ["H", "4f", 0.1198, 0.6226, 0.6677], ["H", "4f", 0.18, 0.1217, 0.3059], ["H", "4f", 0.318, 0.6204, 0.028], ["H", "4f", 0.3267, 0.0637, 0.8414], ["H", "4f", 0.3559, 0.0665, 0.6876], ["H", "4f", 0.4959, 0.5651, 0.8004], ["O", "2e", 0.1695, 0.25, 0.536], ["Cl", "2e", 0.1793, 0.25, 0.0519]], "relaxed_in": "r²SCAN+rVV10", "starting_structure": "a measured one from the Crystallography Open Database"}, "ground_state": {"method": "r²SCAN+rVV10", "program": "our DFT code", "energy_above_hull_meV_per_atom": 111, "magnetic_order": "none"}, "notes_on_the_results": {"notes": ["The basins leave out 2% of the cell, where the density is under 0.001 electrons per bohr³.", "The remaining notes are on the crystal's structure and ground state.", "Its volume ends 9% smaller than in the measured structure from which it began. The calculation leaves out thermal and zero-point expansion."]}, "run_times": {"this_property": ["Our DFT code, r²SCAN+rVV10 single point with Bader charges (70 atoms, 60 k-points): 27 s on 16 vCPUs (AMD EPYC)."]}}